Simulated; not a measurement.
{"formula": "CsW3Br3Cl4", "space_group": "P-31c", "property": "orbital make-up of the electronic states", "method": {"name": "r²SCAN+U+rVV10 (U = 3 eV on W), with Löwdin's projections of the states", "program": "our DFT code", "known_error": "In our tests on eleven compounds of Cr to Ni, VASP's U, which acts on other orbitals than our DFT code's, gave the d states 1 to 9 points more of the valence edge, in one made the lowest empty state another band's, and moved the d states' centre up by up to 0.4 eV and the anion's p down by up to 0.6 in the five where those were compared, while another choice of orbitals often changes a share by 10 to 60% of itself."}, "notes": ["Our DFT code projects the states on free atoms' orbitals, made orthogonal by Löwdin's method, and our own script averages over energy, so counts and shares are approximate.", "A shell's centre is the mean energy of the middle 80% of its filled states, over all its element's atoms, and its marks are the means around their 10% and 90% points. Its count includes its share of the bonds, so a formally empty shell has one too.", "Energies are from the valence-band top, and states are counted down to −17 eV. A shell may have gaps between its marks, so its centre is a mean and needn't be a level. Weight in a distant band can pull a mark far out, and the centre too.", "The U lowers the filled states of the shell that it acts on and raises the empty ones, so these figures depend on its size.", "The shares of the highest filled and the lowest empty state are means over any states that are degenerate with them. Those within 0.3 eV can differ, since a flatter band nearby can outweigh that state.", "The rest of the states lies in shells that aren't named, such as most elements' outer s, or in no orbital, as between the atoms. Most metals' empty p shells aren't projected on, so their neighbours' counts and shares take in part of that weight.", "The empty d shell of Cs isn't projected on, so the other atoms' shares take in part of that weight.", "These states are calculated without spin–orbit coupling, which would split Br 4p, Cs 5p and W 5d.", "The remaining notes are on the crystal's structure and ground state.", "A U works against bonds between atoms of Mo or W, and favours moments in their place. There are such bonds in this crystal, whose energy above the hull may therefore be much too high, unless the competing phases have them too.", "In our tests on five chlorides and bromides, the gap in r²SCAN with a U was up to 1.5 eV too narrow.", "With spin–orbit coupling a gap in r²SCAN+U+rVV10 is usually too narrow, so it needn't be nearer the real one than the gap without."], "caution": "The crystal's structure or ground state is in some doubt; see the notes after the results.", "structure": {"cell": {"a": 10.037, "c": 14.723}, "sites": [["Cs", "2b", 0, 0, 0], ["Cs", "2c", "1/3", "2/3", 0.25], ["W", "12i", 0.1824, 0.517, 0.6778], ["Br", "12i", 0.0426, 0.3522, 0.0836], ["Cl", "4f", "1/3", "2/3", 0.5421], ["Cl", "12i", 0.0454, 0.3734, 0.8212]], "relaxed_in": "r²SCAN+U+rVV10 (U = 3 eV on W)", "starting_structure": "a measured one from the Crystallography Open Database"}, "values": {"filled_shells": {"Cs 5p": {"electrons_per_atom": 6.0, "centre_eV": -7.29, "lower_mark_eV": -7.6, "upper_mark_eV": -6.9}, "W 5d": {"electrons_per_atom": 4.8, "centre_eV": -2.23, "lower_mark_eV": -6.4, "upper_mark_eV": -0.2}, "Br 4p": {"electrons_per_atom": 5.5, "centre_eV": -1.53, "lower_mark_eV": -3.0, "upper_mark_eV": -0.4}, "Cl 3p": {"electrons_per_atom": 5.3, "centre_eV": -4.33, "lower_mark_eV": -5.9, "upper_mark_eV": -2.0}}, "shares_within_0.3_eV_of_the_valence_band_top_percent": {"W 5d": 54, "Br 4p": 30, "Cl 3p": 15, "the rest": 2}, "shares_within_0.3_eV_of_the_conduction_band_bottom_percent": {"W 5d": 85, "Cl 3p": 7, "Br 4p": 3, "the rest": 5}, "shares_of_the_highest_filled_state_percent": {"W 5d": 54, "Br 4p": 28, "Cl 3p": 17, "the rest": 1}, "shares_of_the_lowest_empty_state_percent": {"W 5d": 79, "Cl 3p": 9, "Br 4p": 1, "the rest": 11}}, "ground_state": {"method": "r²SCAN+U+rVV10", "program": "our DFT code", "energy_above_hull_meV_per_atom": 239, "magnetic_order": "none"}, "notes_on_the_results": {"notes": ["The highest energy at which Cs 5p holds most of the states is −6.99 eV, and the next band begins 0.55 eV above that.", "The remaining notes are on the crystal's structure and ground state.", "The crystal's relaxation began in space group P31c with 44 atoms in the primitive cell, and ended within 0.03 Å of the higher symmetry of space group P-31c.", "The lowest calculated mixture of competing phases rests on the fitted energy of W, with which that metal's compounds are usually off by 0.1 eV for each of its atoms, and seldom by over 0.3. Alloys and other metal-rich compounds of W are left out in r²SCAN+U+rVV10, and one of them might lower the mixture.", "The ground state's band edges weren't searched for again with spin–orbit coupling, so its gap with that may be too wide."]}, "run_times": {"this_property": ["Our DFT code, r²SCAN+U+rVV10 single point with density of states (44 atoms, 3×3×3 k-mesh, 196-point k-mesh for the density of states): 5.1 min on 16 vCPUs (AMD EPYC)."]}}